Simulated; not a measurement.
{"formula": "BiNiB3O7", "space_group": "Aem2", "property": "electric field gradients and quadrupole couplings", "method": {"name": "r²SCAN+U (U = 2.4 eV on Ni)", "program": "our DFT code", "known_error": "In our tests on 74 crystals, none a known magnet or with a U, 83 quadrupole couplings lay typically 10% from the measured ones, but small ones can be far off, and in four salts with nearly degenerate d orbitals Fe's Mössbauer splittings were mostly 1.6 to 3 times too large."}, "notes": ["The gradients are for atoms at rest. Vzz is the tensor's principal value of largest size. A coupling is the size of eQVzz/h, for the isotope's tabulated quadrupole moment Q (Stone, IAEA, INDC(NDS)-0833, 2021, and for Bi arXiv:2503.19488). A site's number counts its element's sites in the structure's order. The gradients are calculated with harder PAW data than usual, which can change the gradients at elements other than Bi by about a tenth.", "Spin–orbit coupling is left out, which can move the gradients at and beside Bi. In our tests it moved some heavy elements' by next to nothing, and Bi's in Bi₂Se₃ by over half.", "The gradient at Ni is less sure than the known error says. In our repeats of gradients over 0.3 × 10²¹ V/m² that passed our other checks, our DFT code's and VASP's sizes differed by over a quarter at 17 of 48 sites of Ni and 12 of 44 of Ir, against 4% of all others.", "The gradients are those of the magnetic state, whose order, uneven filling of the orbitals or slight distortion can give a site a gradient or an asymmetry that the structure's symmetry forbids. Where it makes a site's atoms differ, the largest is given. An NQR line leaves out the hyperfine field of that order, which would split it.", "The remaining notes are on the crystal's structure and ground state.", "In our tests on oxides of divalent Mn or Ni, the gap in r²SCAN with a U was mostly too narrow, by up to 1.8 eV.", "With spin–orbit coupling a gap in r²SCAN+U is usually too narrow, so it needn't be nearer the real one than the gap without.", "r²SCAN+U can choose the wrong magnetic order, or give one to a crystal that really has none."], "caution": "Some of these results are doubtful; see the notes after them.", "values": {"sites": {"Bi": {"Vzz_1e21_V_per_m2": -45.0, "asymmetry": 0.17, "Vzz_axis": "at 39° to its shortest bond (to O)", "isotope": "209Bi", "quadrupole_coupling_size_MHz": 459, "highest_NQR_line_MHz": 76.4}, "Ni": {"Vzz_1e21_V_per_m2": -5.1, "asymmetry": 0.06, "isotope": "61Ni", "quadrupole_coupling_size_MHz": 20.0, "highest_NQR_line_MHz": 10.0}, "B1": {"Vzz_1e21_V_per_m2": 0.32, "asymmetry": 0.24, "isotope": "11B", "quadrupole_coupling_size_MHz": 0.314, "highest_NQR_line_MHz": 0.159}, "B2": {"Vzz_1e21_V_per_m2": -0.73, "asymmetry": 0.32, "isotope": "11B", "quadrupole_coupling_size_MHz": 0.712, "highest_NQR_line_MHz": 0.362}, "O1": {"Vzz_1e21_V_per_m2": -8.05, "asymmetry": 0.82, "isotope": "17O", "quadrupole_coupling_size_MHz": 4.98, "highest_NQR_line_MHz": 1.36}, "O2": {"Vzz_1e21_V_per_m2": -7.64, "asymmetry": 0.76, "isotope": "17O", "quadrupole_coupling_size_MHz": 4.73, "highest_NQR_line_MHz": 1.3}, "O3": {"Vzz_1e21_V_per_m2": 7.42, "asymmetry": 1.0, "isotope": "17O", "quadrupole_coupling_size_MHz": 4.59, "highest_NQR_line_MHz": 1.22}, "O4": {"Vzz_1e21_V_per_m2": 7.54, "asymmetry": 0.75, "isotope": "17O", "quadrupole_coupling_size_MHz": 4.67, "highest_NQR_line_MHz": 1.29}}}, "structure": {"cell": {"a": 4.601, "b": 11.88, "c": 8.082}, "sites": [["Bi", "4c", 0.0448, 0.25, 0], ["Ni", "4a", 0, 0, 0.2003], ["B", "4b", 0.5, 0, 0.4455], ["B", "8d", 0.451, 0.1339, 0.6937], ["O", "4c", 0.3201, 0.25, 0.6858], ["O", "8d", 0.2417, 0.1389, 0.1899], ["O", "8d", 0.3114, 0.0729, 0.5497], ["O", "8d", 0.3224, 0.0767, 0.8427]], "relaxed_in": "r²SCAN+U (U = 2.4 eV on Ni)", "starting_structure": "a guess, made by putting other elements into another crystal's structure, and relaxing or resizing it with learned potentials"}, "ground_state": {"method": "r²SCAN+U", "program": "our DFT code", "energy_above_hull_meV_per_atom": 0, "magnetic_order": "antiferromagnetic"}, "notes_on_the_results": {"notes": ["By Löwdin's projections, Bi's p orbital along the axis of Vzz holds 0.58 electrons, and the two across it 0.46 each on average. These counts move charge from anions to cations, so they compare only between sites with like neighbours, and to about 0.03 electron. In our tests an imbalance of under 0.2 electron followed the gradient poorly.", "Where the asymmetry is near 1, Vzz's sign and axis say little.", "The remaining notes are on the crystal's structure and ground state.", "The ground state's band edges weren't searched for again with spin–orbit coupling, so its gap with that may be too wide."]}, "run_times": {"this_property": ["Our DFT code, r²SCAN+U single point with electric field gradients (48 atoms, 96 k-points, spin-polarised, 800 eV cutoff): 2.4 min on 16 vCPUs (AMD EPYC).", "Our DFT code, r²SCAN+U single point (48 atoms, 96 k-points, spin-polarised): 2.0 min on 16 vCPUs (AMD EPYC).", "Together these used 71 vCPU-minutes."]}}